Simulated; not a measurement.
{"formula": "KTlSr2Br6", "space_group": "R3", "property": "electric field gradients and quadrupole couplings", "method": {"name": "r²SCAN+rVV10", "program": "dft", "known_error": "In our tests on 74 crystals, 83 quadrupole couplings of various elements lay typically 10% from the measured ones, and within 25% four times in five, though small ones can be far off."}, "notes": ["The gradients are for atoms at rest. Vzz is the tensor's principal value of largest size. A coupling is the size of eQVzz/h, for the isotope's tabulated quadrupole moment Q (Stone, IAEA, INDC(NDS)-0833, 2021). A site's number counts its element's sites in the structure's order.", "Spin–orbit coupling is left out, which can move the gradients at and beside Tl. In our tests it moved some heavy elements' by next to nothing, and Bi's in Bi₂Se₃ by over half.", "We haven't compared a gradient at Tl with measurement, so the known error doesn't cover it.", "The remaining notes are on the crystal's structure and ground state.", "Without spin–orbit coupling, the gap in r²SCAN+rVV10 of a halide of Tl or Pb is typically about 10% too narrow.", "With spin–orbit coupling a gap in r²SCAN+rVV10 is usually too narrow, so it needn't be nearer the real one than the gap without."], "caution": "Some of these results are doubtful; see the notes after them.", "structure": {"cell": {"a": 8.066, "c": 20.161}, "sites": [["K", "3a", 0, 0, 0], ["Tl", "3a", 0, 0, 0.5017], ["Sr", "3a", 0, 0, 0.2872], ["Sr", "3a", 0, 0, 0.7858], ["Br", "9b", 0.0197, 0.6191, 0.5477], ["Br", "9b", 0.0219, 0.3934, 0.0488]], "relaxed_in": "r²SCAN+rVV10", "starting_structure": "a calculated one from the Alexandria database"}, "values": {"sites": {"K": {"Vzz_1e21_V_per_m2": 0.75, "asymmetry": 0.0, "isotope": "39K", "quadrupole_coupling_size_MHz": 1.09, "highest_NQR_line_MHz": 0.545}, "Tl": {"Vzz_1e21_V_per_m2": 4.15, "asymmetry": 0.0}, "Sr1": {"Vzz_1e21_V_per_m2": 0.93, "asymmetry": 0.0, "isotope": "87Sr", "quadrupole_coupling_size_MHz": 6.84, "highest_NQR_line_MHz": 1.14}, "Sr2": {"Vzz_1e21_V_per_m2": 1.27, "asymmetry": 0.0, "isotope": "87Sr", "quadrupole_coupling_size_MHz": 9.37, "highest_NQR_line_MHz": 1.56}, "Br1": {"Vzz_1e21_V_per_m2": 4.78, "asymmetry": 0.93, "Vzz_axis": "at 14° to its shortest bond (to Sr)", "isotope": "79Br", "quadrupole_coupling_size_MHz": 35.7, "highest_NQR_line_MHz": 20.2}, "Br2": {"Vzz_1e21_V_per_m2": 4.63, "asymmetry": 0.71, "Vzz_axis": "at 22° to its shortest bond (to Sr)", "isotope": "79Br", "quadrupole_coupling_size_MHz": 34.6, "highest_NQR_line_MHz": 18.7}}}, "ground_state": {"method": "r²SCAN+rVV10", "program": "dft", "energy_above_hull_meV_per_atom": 59, "magnetic_order": "none"}, "notes_on_the_results": {"notes": ["By Löwdin's projections, Br1's p orbital along the axis of Vzz holds 1.80 electrons, and the two across it 1.85 each on average; Br2's p orbital along the axis of Vzz holds 1.81 electrons, and the two across it 1.85 each on average. These counts move charge from anions to cations, so they compare only between sites with like neighbours, and to about 0.03 electron. In our tests an imbalance of under 0.2 electron followed the gradient poorly.", "Where the asymmetry is near 1, Vzz's sign and axis say little."]}, "run_times": {"this_property": ["r²SCAN+rVV10 single point with electric field gradients (10 atoms, 5×5×5 k-mesh): 33 s on 4 vCPUs (Intel Xeon).", "r²SCAN+rVV10 single point (10 atoms, 5×5×5 k-mesh): 23 s on 4 vCPUs (AMD EPYC).", "Together these used 3.7 vCPU-minutes."]}}